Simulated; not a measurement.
{"material": "amorphous Ni₆₁Au₂₂P₁₇", "nominal_atomic_percent": {"Au": 22.0, "Ni": 61.0, "P": 17.0}, "how_its_cells_were_made": "The learned potential PET-MAD-S 1.6 cooled 6 melts of about 100 atoms (starting temperature 1700 to 2000 K) at 19 to 22 K/ps, with its pressure corrected to DFT's, to 45% of their starting temperature, and then to 300 K in a few ps. VASP, in r²SCAN at one k-point, without spin, then relaxed each glass's atoms and volume at 0 K. So fast a quench leaves more disorder than a real glass has, and the composition may really crystallise or unmix.", "caution": "Some of these results are doubtful; see the notes after them.", "cell": "Number 6 of 6. One cell's values scatter about the glass's.", "atoms_in_the_cell": {"Au": 23, "Ni": 62, "P": 17}, "structure": {"method": "A learned potential's quench, relaxed in r²SCAN by VASP.", "cubic_cell_side_angstrom": 10.896, "positions_angstrom": {"Au": [[6.49, 10.2, 2.63], [0.71, 8.44, 9.94], [2.3, 5.62, 1.36], [7.65, 9.59, 8.33], [8.21, 7.9, 2.65], [5.78, 8.24, 4.4], [6.39, 7.45, 6.97], [9.04, 2.79, 1.66], [10.78, 4.74, 3.19], [9.15, 0.16, 2.7], [0.37, 9.75, 1.44], [10.59, 8.66, 3.82], [7.46, 8.86, 0.17], [9.63, 10.41, 10.21], [10.16, 10.9, 5.37], [10.67, 7.0, 1.51], [8.65, 7.15, 5.33], [8.88, 1.42, 8.36], [7.41, 0.8, 0.42], [0.33, 10.84, 7.87], [7.29, 3.24, 9.88], [7.73, 9.82, 5.34], [10.14, 8.31, 7.5]], "Ni": [[3.75, 3.63, 5.11], [4.81, 7.59, 0.8], [2.33, 8.17, 1.08], [5.22, 1.81, 10.44], [8.86, 3.92, 7.76], [0.46, 5.79, 10.14], [5.42, 2.61, 8.09], [10.8, 5.78, 7.61], [4.94, 5.01, 1.1], [1.22, 9.09, 5.94], [8.1, 1.48, 5.91], [0.21, 6.56, 5.27], [3.28, 9.2, 9.91], [7.02, 6.32, 0.01], [2.51, 6.16, 6.23], [3.22, 4.01, 7.58], [6.3, 3.0, 1.45], [7.17, 5.06, 5.99], [4.62, 3.97, 9.82], [5.14, 10.08, 0.37], [2.96, 6.76, 10.03], [0.76, 0.57, 3.34], [5.24, 0.0, 8.8], [2.94, 2.3, 0.42], [1.41, 2.83, 4.24], [3.93, 1.47, 6.52], [2.23, 5.4, 4.0], [6.04, 6.49, 2.64], [9.22, 7.28, 10.04], [3.59, 7.41, 3.14], [2.7, 0.02, 1.46], [1.48, 0.17, 10.09], [4.82, 1.14, 1.82], [4.85, 5.96, 5.27], [6.09, 4.2, 3.64], [1.08, 4.38, 5.95], [0.79, 3.54, 8.24], [2.04, 7.85, 7.9], [4.23, 6.31, 7.93], [1.7, 0.64, 5.66], [5.56, 0.49, 4.81], [2.89, 1.89, 8.79], [0.09, 1.34, 0.86], [5.33, 9.86, 6.65], [9.65, 4.59, 5.63], [9.82, 2.38, 4.16], [9.94, 3.19, 10.03], [2.42, 9.58, 3.67], [8.45, 6.37, 7.83], [8.29, 5.3, 3.5], [5.6, 8.13, 9.42], [10.6, 2.32, 6.47], [0.74, 3.66, 0.97], [2.88, 10.34, 7.58], [9.16, 5.12, 0.65], [7.28, 1.85, 3.5], [3.6, 3.38, 2.53], [3.24, 1.15, 3.78], [3.6, 8.33, 5.81], [6.44, 5.21, 8.47], [2.34, 4.26, 10.0], [6.06, 2.79, 5.68]], "P": [[3.57, 10.48, 5.35], [3.62, 0.42, 10.27], [7.21, 4.92, 1.67], [4.24, 5.35, 3.25], [1.96, 2.53, 6.57], [5.12, 2.26, 3.65], [6.28, 0.94, 7.0], [3.95, 9.23, 2.0], [5.06, 6.06, 10.03], [1.05, 2.36, 10.04], [8.04, 3.44, 4.81], [1.93, 5.66, 8.36], [5.19, 4.44, 6.82], [1.95, 7.54, 4.57], [1.73, 2.1, 2.24], [9.41, 5.23, 9.36], [4.08, 8.59, 7.99]]}}, "density": {"method": "The volume that VASP's r²SCAN gave after the learned potential's quench.", "known_error": "Against 31 measured amorphous metals it was 3% high on average, and its root-mean-square error in a change was 9%.", "g_per_cm3": 11.2}, "resistivity": {"method": "Calculated by the Kubo–Greenwood formula, in r²SCAN without spin, by our plane-wave PAW DFT code, at 500 eV on a shifted 3×3×3 mesh. The formula's delta function is broadened to a half-width of 0.1 eV at 1/e of its height. The conductivity is averaged over the axes. The structure is VASP's relaxed one, with no thermal motion, so the temperature enters only by the Fermi function. Spin–orbit coupling, localisation beyond the cell, and a real sample's impurities, voids and surfaces are left out.", "known_error": "It narrowly missed our bar on 93 measured amorphous metals with under 40% of Mn, Fe and Co. It was about 10% low on average, and the root-mean-square error of the logarithm was 26% (32% among films), against 53% for one constant. By a split made afterwards, the 71 that are based on transition metals give 21% against 28%, with 83% of clearly different pairs in the right order, where our bar is 85%. All ten that measure over 300 µΩ cm came out at 0.4 to 0.7 of that. Only one of the 93 held nitrogen, and none was a boride or phosphide of an early transition metal.", "at_300_k_microohm_cm": 114.0, "at_other_broadenings_microohm_cm": {"0.05 eV": 105.0, "0.2 eV": 122.0, "0.4 eV": 138.0}, "notes_on_the_results": {"cautions": ["Among the checked alloys that were calculated at 100 to 200 µΩ cm, one constant did as well as this method (22%), so a small difference from another such alloy may not be real."]}}, "density_of_states": {"method": "Our sums over the same levels, in r²SCAN without spin, by our plane-wave PAW DFT code, each broadened by exp(−x²/s²) with s = 0.15 eV, and counting both spins.", "known_error": "It wasn't checked against measurements. A measured Sommerfeld coefficient is larger than the bare one, by the electrons' coupling to vibrations and spins.", "at_the_fermi_level_per_ev_and_atom": 0.6}, "notes_on_the_results": {"caution": ["Some or all of this alloy's cells have partly unmixed, into domains about as wide as a cell. So the values can depend on the cell's size, and needn't be a uniform glass's."]}, "run_times": ["r²SCAN ground state and Kubo–Greenwood sums in our DFT code (102 atoms): 305 s on 16 vCPUs (AMD EPYC)."]}